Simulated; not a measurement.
{"defect": "a vacancy of O", "passivant": "N", "place": "0.8 Å into the monoclinic HfO₂ from interface 2, monoclinic HfO₂(001) over amorphous SiO₂", "stack": "monoclinic HfO₂(001) on amorphous SiO₂", "series": ["the passivants of one O vacancy (at O131, a vacancy of O) in a stack of monoclinic HfO₂(001) on amorphous SiO₂, by the passivant"], "model": "The clean cell has 267 atoms and is 11.5 × 11.6 Å in the plane. It repeats 13 Å of monoclinic HfO₂ and 14 Å of amorphous SiO₂, with no vacuum. The periodic stack has 13 Å of monoclinic HfO₂(001), at its own lattice, and 14 Å of amorphous SiO₂, with two abrupt interfaces and no hydrogen. The glass was melted and quenched between the crystal's faces, with springs to keep the crystal whole, on the learned potential NEP89, and then annealed on the learned potential PET-MAD, while a restraint kept the layers from polarising along the normal. This one was chosen from 8 that r²SCAN relaxed, by their energies, gaps, built-in fields and odd coordinations. r²SCAN aged it by keeping whichever of 377 local disturbances lowered it, and relaxed its atoms and its period. It is one model of many possible local structures.", "method": "Plane-wave PAW DFT in our DFT code, with waves that fade out about a cutoff of 510 eV and end at 561, the one k-point (¼, ¼, ¼) and 0.01 eV of Gaussian smearing. The meta-GGA r²SCAN and the screened hybrid HSE06 each relaxed all the atoms, at a fixed lattice. The learned potential PET-MAD, which knows no charge, relaxed 34 starts of the bare defect and 44 with the passivant, and proposed their forms. Rough neutral single points, and then the relaxed states' orbitals, suggested which charges could be stable with the Fermi level between about -0.6 and 6.9 eV on HSE06's scale below. No charge past ±4 was tried, nor past ±2 in a cell that differs from the clean one only by an O atom or an added H. This case is an exception, as its search went on to +5. r²SCAN relaxed the likeliest forms, and any that were built by rule, with the charge +2, +1, 0, −1 or −2 when bare and +5, +4, +3, +2, +1, 0, −1, −2 or −3 with the passivant. In each charge that the bare defect or the passivated one held, it also relaxed any new form among the lowest two that another learned potential found from those forms and 32 or more distortions. For the bare and the passivated defect that search had two rounds, whose starts and forms are counted together, repeats included. The second had more and other distortions, and handed up to twice as many forms to r²SCAN. At the last, a form with another O on the guest's site also counted if the guest was near that site and bonded to that O, or about as near as in the form that it replaced. HSE06 relaxed the lowest of them, and further starts. Each charge's lowest state was then solved again with a free spin and a search for lower electronic states. A charge counts only if it stays at the defect, and its periodic images are removed by this study's own solution of Komsa and Pasquarello's model for layered dielectrics. The single points are only of the charges that HSE06 holds. So small a cell can't show a shallow level. A layer's band edges are calculated apart, in the same functional on a k-mesh, and lined up by the potential at its inner atoms. They are the bulk material's, and lack a thin layer's confinement, though a monolayer's are those of the lone sheet. A crystal's have r²SCAN's shift from spin–orbit coupling, which nothing else has, and a glass's lie in the tails of its bands. No energy has vibrations or temperature.", "known_errors": "Against 10 measured activation energies of H₂'s reaction with dangling bonds and of the H's loss, with zero-point terms, HSE06 was 0.35 eV off on average (16% of their size). That missed our marks, but beat predicting no change between like cases. The others' mean misses were: HISS 0.36 eV (17%), r²SCAN 0.39 eV (18%). At the Si and Ge of a channel, its barriers counted from H₂ in the gas were on average 0.33 eV too low (21%), and its energies to free an H atom 0.48 eV too high (18%). Some of the measured barriers count from H₂ dissolved in the oxide, which could move that first error by 0.1 eV (6%) either way. Those are all in Si, SiGe, SiC or SiO₂, and no other material's, passivant's or step's energy was checked. r²SCAN's anharmonic X–H stretches were on average 2.6% from 12 measured ones, some of them on free surfaces. That failed our check, as it did no better between like cases than predicting no change. Against 10 measured levels of dangling bonds at Si and SiC under SiO₂, HSE06 was 0.58 eV off on average (28% of the gap). That failed our check, as it did no better between like cases than predicting no change. On Si its +1/0 levels were on average 0.31 eV too low (28%), and its 0/−1 levels 0.13 eV too high (12%). On SiC those of a C adatom over a second-layer C, which may not be the measured centre, were 2.01 eV too high (62%). Against 46 measured levels of main-group defects in bulk crystals, placed in the middle of such stacks' channels, HSE06 gave a value for 43, and was 0.13 eV off on average (7% of the gap). That missed our marks, but beat predicting no change between like cases. Against 24 measured levels of transition metals placed likewise, HSE06 was 0.18 eV off on average (13% of the gap). That passed our check. Against 9 measured levels in insulators, which are less surely assigned, HSE06 gave a value for 7, and was 0.54 eV off on average (8% of the insulator's calculated gap), mostly too low. That missed our marks, but beat predicting no change between like cases. Against 36 measured valence offsets at insulators, HSE06 was 0.73 eV off on average (36% of their size), mostly too low. That missed our marks, but beat predicting no change between like cases. HSE06's isotropic hyperfine couplings were a median of 22% from 9 measured ones. That missed our marks, but beat predicting no change between like cases. This stack's HSE06 barrier for holes from monoclinic HfO₂ into amorphous SiO₂, as a mean over its interfaces, is 0.44 eV (43%) under the median of 2 laboratories' measurements. A 4×4 k-mesh moved r²SCAN's formation energies of seven defects by up to 0.03 eV (about 1%) in a stack on Si that is 12 Å wide, and a Si vacancy's by 0.18 eV (about 5%) in one of 11 Å. The search for forms had one round unless the method says two, and it can miss a lower one, above all in a glass. After one round, a harder search put some charge over 0.1 eV lower in r²SCAN in 18 of 70 random defects, by 0.55 eV on average (19% of those formation energies) and up to 1.3. After two, a third round did so in 8 of 50 others, by 0.47 eV on average (23% of those formation energies) and up to 1.0. A state with fewer than two unpaired electrons had our DFT code's light search for lower electronic states, and its standard one lowered none of 180 such states. In 139 defects, VASP's r²SCAN levels on the same structures differed by 0.02 eV on average (0.8% of the first layer's HSE06 gap). In 73 cases drawn at random, a wider search from another seed found a passivated form over 0.1 eV lower in r²SCAN for 21, by up to 3.44 eV (74% of its binding energy). In 69 cases, VASP's r²SCAN binding energy on the same structures differed by 0.03 eV on average (0.5%).", "notes": ["In HSE06's charge +4 the passivant has left the vacancy's neighbours, and bonds only to O143. That charge's energies and levels are those of the open vacancy with the passivant beside it.", "Bare: In HSE06 the search found a lower electronic state for charge −2, whose energy is given without a relaxation of its own.", "Bare: In r²SCAN the search found a lower electronic state for charge −2, whose energy is given without a relaxation of its own.", "Bare: At a level outside the gap of monoclinic HfO₂, one of the two charges would in time give its carrier to those bands. It stays at the defect here, since this thin cell's gap is wider or its own atoms hold it.", "With the passivant: In HSE06 these atoms have left their sites in the clean stack, by up to 3.0 Å: in charge +5, O203; in charge +2, O143 and O234. The energies and levels of such a charge include that rearrangement."], "conventions": "Edges, levels and orbitals count from each functional's own valence edge of monoclinic HfO₂, where that layer comes nearest to the bare defect. A built-in field makes that edge vary with depth, which moves any energy that changes the charge. A binding energy is what it takes to remove the passivant, and a reaction energy is negative where passivation gives energy off. An energy at an edge or at mid-gap has the Fermi level there in monoclinic HfO₂, and each defect in its lowest held charge. Atoms keep their numbers in the clean stack, added ones follow those, and z runs across the layers. Each near atom is at its periodic image nearest the defect, so a bond may cross the cell's edge. An IAO charge is an atom's charge in our DFT code's intrinsic atomic orbitals.", "band_edges_eV": {"HSE06": {"monoclinic HfO₂": {"valence": 0.0, "conduction": 5.68}, "amorphous SiO₂": {"valence": -0.61, "conduction": 6.86}}, "HISS": {"monoclinic HfO₂": {"valence": 0.0, "conduction": 6.51}, "amorphous SiO₂": {"valence": -0.67, "conduction": 7.87}}, "TASK": {"monoclinic HfO₂": {"valence": 0.0, "conduction": 5.51}, "amorphous SiO₂": {"valence": -0.54, "conduction": 7.95}}, "r²SCAN": {"monoclinic HfO₂": {"valence": 0.0, "conduction": 4.58}, "amorphous SiO₂": {"valence": -0.5, "conduction": 5.86}}, "G₀W₀ from HSE06, in the bulk crystal, on HSE06's scale, with no like correction to the defect's levels": {"known_error": "G₀W₀'s edges aren't shown to be better than the hybrids'. It has no vertex terms or vibrations, its gap of Si is 1.41 eV, or 26% over the 1.12 measured at room temperature, and a start from r²SCAN made seven crystals' gaps 6 to 15% narrower.", "monoclinic HfO₂": {"valence": -0.84, "conduction": 5.76}}}, "binding_energy_eV": {"against a free N atom": {"with both in charge +2": {"HSE06": 2.9, "HISS": 2.75, "r²SCAN": 2.98}, "with both in charge +1": {"HSE06": 4.09, "HISS": 3.84, "r²SCAN": 4.17}, "with both in charge 0": {"HSE06": 5.64, "HISS": 5.63, "r²SCAN": 5.87}, "with both in charge −1": {"HSE06": 8.57, "HISS": 8.49, "r²SCAN": 8.7}, "at the valence edge": {"HSE06": 6.11, "HISS": 7.22, "r²SCAN": 4.0}, "at mid-gap": {"HSE06": 3.82, "HISS": 3.06, "r²SCAN": 4.69}, "at the conduction edge": {"HSE06": 8.57, "HISS": 8.49, "r²SCAN": 8.7}}}, "reaction_energy_at_mid-gap_eV": {"exchanging atoms with N₂ molecules": {"HISS": 1.62}, "from NH₃, giving off 3/2 H₂": {"HSE06": 2.19, "HISS": 2.85}}, "effect on the gap of monoclinic HfO₂": {"bare, it has a deep level in the gap; with the passivant, it has a deep level in the gap, but in charge +4 the passivant has left the vacancy, though the search didn't reach charge +7, which may be lower": ["HSE06", "HISS", "TASK", "r²SCAN"]}, "lowest_held_charges_as_the_Fermi_level_rises_through_that_gap": {"bare": {"HSE06": ["+2", "+1", "0", "−1"], "HISS": ["+2", "+1", "0", "−1"], "TASK": ["+2", "+1", "0", "−1"], "r²SCAN": ["+2", "+1", "0", "−1"]}, "passivated": {"HSE06": ["+5", "+4", "+3", "+2", "+1", "−1"], "HISS": ["+5", "+4", "+3", "+2", "0", "−1"], "TASK": ["+5", "+4", "+3", "+2", "+1", "−1"], "r²SCAN": ["+4", "+3", "+2", "+1", "−1"]}}, "charge_transition_levels_eV": {"bare": {"+2/+1": {"HSE06": 3.65, "HISS": 4.23, "TASK": 3.2, "r²SCAN": 2.85}, "+1/0": {"HSE06": 4.2, "HISS": 4.86, "TASK": 3.79, "r²SCAN": 3.47}, "0/−1": {"HSE06": 5.42, "HISS": 6.12, "TASK": 5.03, "r²SCAN": 4.57}, "−1/−2": {"HSE06": 5.91, "HISS": 6.71, "TASK": 5.53, "r²SCAN": 5.06}}, "passivated": {"+5/+4": {"HSE06": 0.65, "HISS": 0.94, "TASK": 0.21, "r²SCAN": -0.25}, "+4/+3": {"HSE06": 0.87, "HISS": 1.24, "TASK": 0.22, "r²SCAN": 0.13}, "+3/+2": {"HSE06": 1.7, "HISS": 2.29, "TASK": 1.09, "r²SCAN": 0.89}, "+2/+1": {"HSE06": 2.46, "HISS": 3.14, "TASK": 1.75, "r²SCAN": 1.66}, "+1/0, which are never the lowest together in HSE06": {"HSE06": 2.65, "HISS": 3.07, "TASK": 1.97, "r²SCAN": 1.77}, "+1/−1": {"HSE06": 2.57, "HISS": 3.16, "TASK": 1.84, "r²SCAN": 1.75}, "0/−1, which are never the lowest together in HSE06": {"HSE06": 2.48, "HISS": 3.25, "TASK": 1.71, "r²SCAN": 1.74}}}, "agreement_of_the_functionals": {"spread_of_the_binding_energy_at_mid-gap": "1.63 eV, or 43% of HSE06's binding energy", "all_give_the_reaction_with_the_elements_one_sign": true}, "bare_at_mid-gap_in_HSE06": [{"charge": "+2", "net_spin_moment_mu_B": 0, "atoms": [{"atom": "Hf7", "bonds_angstrom": {"O103": 1.951, "O125": 1.969, "O99": 2.05, "O258": 2.054, "O119": 2.124}, "iao_charge": 1.56, "iao_charge_in_the_clean_stack": 1.5}, {"atom": "Hf4", "bonds_angstrom": {"O203": 1.968, "O126": 2.018, "O137": 2.086, "O120": 2.104, "O209": 2.186, "O101": 2.188}, "iao_charge": 1.58, "iao_charge_in_the_clean_stack": 1.6}], "distances_across_the_defect_angstrom": {"Hf7–Hf4": 4.14}, "largest_move_of_a_host_atom_angstrom": {"within 5 Å": 0.5, "beyond": 0.23}, "localised_orbitals": [{"eV": 4.48, "spin": "both", "filling": 0.0, "share_on_the_near_atoms": 0.83, "largest_shares": {"Hf7": 0.38, "Hf4": 0.12}}, {"eV": 5.22, "spin": "both", "filling": 0.0, "share_on_the_near_atoms": 0.57, "largest_shares": {"Hf7": 0.21, "Hf4": 0.15, "Hf10": 0.05, "O125": 0.05}}], "included_correction_for_periodic_images_eV": 0.22}], "passivated_in_HSE06": [{"charge": "+5", "net_spin_moment_mu_B": 0, "atoms": [{"atom": "N268", "bonds_angstrom": {"O143": 1.23, "O203": 1.232, "Hf7": 2.339}, "bond_angles_degrees": [110.3, 118.3, 130.4], "iao_charge": 0.34}, {"atom": "Hf8", "bonds_angstrom": {"O95": 2.016, "O126": 2.026, "O113": 2.091, "O234": 2.134, "O102": 2.189, "O212": 2.192}, "iao_charge": 1.6, "iao_charge_in_the_clean_stack": 1.6}, {"atom": "O143", "bonds_angstrom": {"N268": 1.23, "Hf2": 2.313}, "bond_angles_degrees": [115.3], "iao_charge": -0.32, "iao_charge_in_the_clean_stack": -0.7}, {"atom": "Si188", "bonds_angstrom": {"O262": 1.572, "O134": 1.612, "O132": 1.622, "O198": 1.777}, "bond_angles_degrees": [88.1, 100.7, 110.6, 110.8, 120.0, 125.9], "iao_charge": 1.85, "iao_charge_in_the_clean_stack": 1.82}, {"atom": "O203", "bonds_angstrom": {"N268": 1.232, "Hf4": 2.273}, "bond_angles_degrees": [121.2], "iao_charge": -0.33, "iao_charge_in_the_clean_stack": -0.83}], "new_bonds_angstrom": {"Hf2–O96": 2.1, "Hf4–O99": 2.44, "Hf7–N268": 2.34, "O143–N268": 1.23, "Si188–O198": 1.78, "O203–N268": 1.23}, "broken_bonds_angstrom": {"Hf8–O143": 3.3, "Si188–O203": 3.46}, "largest_move_of_a_host_atom_angstrom": {"within 5 Å": 1.94, "beyond": 0.59}, "localised_orbitals": [{"eV": 2.19, "spin": "both", "filling": 0.0, "share_on_the_near_atoms": 0.97, "largest_shares": {"N268": 0.43, "O143": 0.22, "O203": 0.2}}], "included_correction_for_periodic_images_eV": 1.69}, {"charge": "+4", "net_spin_moment_mu_B": 1, "atoms": [{"atom": "N268", "bonds_angstrom": {"O143": 1.134, "Hf7": 2.488}, "bond_angles_degrees": [125.5], "iao_charge": 0.17}, {"atom": "O143", "bonds_angstrom": {"N268": 1.134, "Hf2": 2.826}, "bond_angles_degrees": [118.4], "iao_charge": -0.01, "iao_charge_in_the_clean_stack": -0.7}, {"atom": "Hf8", "bonds_angstrom": {"O95": 2.04, "O126": 2.051, "O113": 2.087, "O212": 2.161, "O234": 2.172, "O102": 2.257}, "iao_charge": 1.63, "iao_charge_in_the_clean_stack": 1.6}], "new_bonds_angstrom": {"Hf2–O90": 2.21, "Hf2–O96": 2.12, "Hf7–N268": 2.49, "O143–N268": 1.13}, "broken_bonds_angstrom": {"Hf8–O143": 3.28}, "largest_move_of_a_host_atom_angstrom": {"within 5 Å": 1.15, "beyond": 0.61}, "hirshfeld_spins": {"N268": 0.53, "O143": 0.34}, "hyperfine_couplings_MHz": [{"atom": "O143", "isotope": "O-17", "isotropic": -31.7, "principal_values": [-164.5, 32.0, 37.6]}, {"atom": "N268", "isotope": "N-14", "isotropic": 37.1, "principal_values": [2.2, 3.7, 105.4]}, {"atom": "Hf7", "isotope": "Hf-177", "isotropic": 54.8, "principal_values": [49.2, 49.6, 65.4]}, {"atom": "Hf2", "isotope": "Hf-177", "isotropic": 6.1, "principal_values": [5.2, 5.3, 7.7]}], "localised_orbitals": [{"eV": -0.89, "spin": "up", "filling": 1.0, "share_on_the_near_atoms": 0.45, "largest_shares": {"N268": 0.21, "O143": 0.14}}, {"eV": 1.95, "spin": "up", "filling": 0.0, "share_on_the_near_atoms": 0.97, "largest_shares": {"N268": 0.52, "O143": 0.32}}, {"eV": 2.33, "spin": "down", "filling": 0.0, "share_on_the_near_atoms": 0.97, "largest_shares": {"N268": 0.52, "O143": 0.3}}, {"eV": 2.78, "spin": "down", "filling": 0.0, "share_on_the_near_atoms": 0.95, "largest_shares": {"N268": 0.47, "O143": 0.28, "Hf7": 0.09}}], "included_correction_for_periodic_images_eV": 0.6}, {"charge": "+3", "net_spin_moment_mu_B": 2, "atoms": [{"atom": "N268", "bonds_angstrom": {"O143": 1.229, "Hf7": 2.219}, "bond_angles_degrees": [132.2], "iao_charge": -0.08}, {"atom": "O143", "bonds_angstrom": {"N268": 1.229, "Hf2": 2.207}, "bond_angles_degrees": [116.6], "iao_charge": -0.26, "iao_charge_in_the_clean_stack": -0.7}, {"atom": "Hf8", "bonds_angstrom": {"O95": 2.046, "O126": 2.05, "O113": 2.087, "O234": 2.146, "O212": 2.182, "O102": 2.222}, "iao_charge": 1.63, "iao_charge_in_the_clean_stack": 1.6}], "new_bonds_angstrom": {"Hf2–O96": 2.17, "Hf7–N268": 2.22, "O143–N268": 1.23}, "broken_bonds_angstrom": {"Hf8–O143": 3.24}, "largest_move_of_a_host_atom_angstrom": {"within 5 Å": 1.18, "beyond": 0.5}, "hirshfeld_spins": {"N268": 1.13, "O143": 0.54}, "hyperfine_couplings_MHz": [{"atom": "O143", "isotope": "O-17", "isotropic": -35.9, "principal_values": [-66.8, -53.7, 12.7]}, {"atom": "N268", "isotope": "N-14", "isotropic": 34.7, "principal_values": [-0.7, 51.1, 53.7]}, {"atom": "Hf2", "isotope": "Hf-177", "isotropic": 30.0, "principal_values": [27.9, 28.5, 33.6]}, {"atom": "Hf7", "isotope": "Hf-177", "isotropic": 22.4, "principal_values": [18.7, 20.3, 28.3]}], "localised_orbitals": [{"eV": -0.46, "spin": "up", "filling": 1.0, "share_on_the_near_atoms": 0.9, "largest_shares": {"N268": 0.45, "O143": 0.28, "O203": 0.07}}, {"eV": -0.12, "spin": "up", "filling": 1.0, "share_on_the_near_atoms": 0.93, "largest_shares": {"N268": 0.47, "O143": 0.32}}, {"eV": 3.32, "spin": "down", "filling": 0.0, "share_on_the_near_atoms": 0.92, "largest_shares": {"N268": 0.46, "O143": 0.19, "Hf7": 0.12}}, {"eV": 3.6, "spin": "down", "filling": 0.0, "share_on_the_near_atoms": 0.94, "largest_shares": {"N268": 0.47, "O143": 0.21, "Hf7": 0.1}}, {"eV": 4.57, "spin": "up", "filling": 0.0, "share_on_the_near_atoms": 0.46, "largest_shares": {"Hf2": 0.28, "Hf10": 0.13, "O96": 0.05, "O193": 0.04}}], "included_correction_for_periodic_images_eV": 0.4}, {"charge": "+2", "net_spin_moment_mu_B": 1, "atoms": [{"atom": "N268", "bonds_angstrom": {"O143": 1.317, "Hf7": 2.151, "Hf2": 2.173}, "bond_angles_degrees": [69.8, 103.1, 154.1], "iao_charge": -0.32}, {"atom": "O143", "bonds_angstrom": {"N268": 1.317, "Hf7": 2.098, "Hf4": 2.156}, "bond_angles_degrees": [74.2, 130.9, 142.3], "iao_charge": -0.32, "iao_charge_in_the_clean_stack": -0.7}, {"atom": "Hf2", "bonds_angstrom": {"O123": 2.005, "O119": 2.097, "O193": 2.137, "O102": 2.167, "N268": 2.173, "O234": 2.417, "O230": 2.798}, "iao_charge": 1.61, "iao_charge_in_the_clean_stack": 1.58}, {"atom": "Hf3", "bonds_angstrom": {"O204": 1.949, "O125": 1.956, "O207": 1.995, "O243": 2.208, "O113": 2.342, "O107": 2.709}, "iao_charge": 1.64, "iao_charge_in_the_clean_stack": 1.65}, {"atom": "O234", "bonds_angstrom": {"Si164": 1.649, "Hf8": 2.119, "Hf2": 2.417}, "bond_angles_degrees": [96.8, 117.5, 144.0], "iao_charge": -0.88, "iao_charge_in_the_clean_stack": -0.87}, {"atom": "Hf8", "bonds_angstrom": {"O126": 1.999, "O95": 2.044, "O113": 2.065, "O234": 2.119, "O102": 2.128, "O212": 2.129}, "iao_charge": 1.56, "iao_charge_in_the_clean_stack": 1.6}], "new_bonds_angstrom": {"Hf2–O234": 2.42, "Hf2–N268": 2.17, "Hf4–O143": 2.16, "Hf7–O143": 2.1, "Hf7–N268": 2.15, "O143–N268": 1.32}, "broken_bonds_angstrom": {"Hf2–O143": 3.41, "Hf3–O234": 3.84, "Hf8–O143": 4.03}, "largest_move_of_a_host_atom_angstrom": {"within 5 Å": 3.05, "beyond": 1.11}, "hirshfeld_spins": {"N268": 0.58, "O143": 0.26}, "hyperfine_couplings_MHz": [{"atom": "O143", "isotope": "O-17", "isotropic": -37.1, "principal_values": [-131.0, 8.0, 11.6]}, {"atom": "N268", "isotope": "N-14", "isotropic": 40.2, "principal_values": [4.0, 7.9, 108.6]}, {"atom": "O230", "isotope": "O-17", "isotropic": -17.8, "principal_values": [-24.7, -14.4, -14.4]}, {"atom": "O119", "isotope": "O-17", "isotropic": -7.9, "principal_values": [-17.8, -3.0, -2.9]}], "localised_orbitals": [{"eV": -0.01, "spin": "up", "filling": 1.0, "share_on_the_near_atoms": 0.54, "largest_shares": {"N268": 0.29, "O143": 0.13, "O241": 0.06, "O191": 0.05}}, {"eV": 0.1, "spin": "up", "filling": 1.0, "share_on_the_near_atoms": 0.94, "largest_shares": {"N268": 0.47, "O143": 0.28}}, {"eV": 0.32, "spin": "down", "filling": 1.0, "share_on_the_near_atoms": 0.9, "largest_shares": {"N268": 0.47, "O143": 0.19, "Hf7": 0.09}}, {"eV": 3.49, "spin": "down", "filling": 0.0, "share_on_the_near_atoms": 0.95, "largest_shares": {"N268": 0.46, "O143": 0.21, "Hf2": 0.11}}], "included_correction_for_periodic_images_eV": 0.23}, {"charge": "+1", "net_spin_moment_mu_B": 0, "atoms": [{"atom": "N268", "bonds_angstrom": {"O143": 1.451, "Hf7": 2.045, "Hf4": 2.244}, "bond_angles_degrees": [103.9, 111.3, 144.2], "iao_charge": -0.58}], "new_bonds_angstrom": {"Hf4–N268": 2.24, "Hf7–N268": 2.04, "O143–N268": 1.45}, "largest_move_of_a_host_atom_angstrom": {"within 5 Å": 0.86, "beyond": 0.28}, "localised_orbitals": [{"eV": 0.05, "spin": "both", "filling": 1.0, "share_on_the_near_atoms": 0.87, "largest_shares": {"N268": 0.41, "O143": 0.2}}, {"eV": 1.13, "spin": "both", "filling": 1.0, "share_on_the_near_atoms": 0.96, "largest_shares": {"N268": 0.53, "O143": 0.2}}, {"eV": 5.22, "spin": "both", "filling": 0.0, "share_on_the_near_atoms": 0.78, "largest_shares": {"Hf4": 0.25, "Hf7": 0.13, "N268": 0.12, "O143": 0.06}}], "included_correction_for_periodic_images_eV": 0.06}, {"charge": "0", "net_spin_moment_mu_B": 1, "atoms": [{"atom": "N268", "bonds_angstrom": {"Hf7": 2.003, "Hf4": 2.037}, "bond_angles_degrees": [132.4], "iao_charge": -0.63}], "new_bonds_angstrom": {"Hf4–N268": 2.04, "Hf7–N268": 2.0}, "largest_move_of_a_host_atom_angstrom": {"within 5 Å": 0.13, "beyond": 0.09}, "hirshfeld_spins": {"N268": 0.75}, "hyperfine_couplings_MHz": [{"atom": "N268", "isotope": "N-14", "isotropic": 27.5, "principal_values": [-10.0, -7.7, 100.3]}, {"atom": "O99", "isotope": "O-17", "isotropic": -15.3, "principal_values": [-37.8, -4.2, -3.9]}, {"atom": "O203", "isotope": "O-17", "isotropic": -14.9, "principal_values": [-29.1, -8.0, -7.7]}, {"atom": "Hf4", "isotope": "Hf-177", "isotropic": -25.0, "principal_values": [-27.2, -26.7, -21.1]}], "localised_orbitals": [{"eV": 0.15, "spin": "up", "filling": 1.0, "share_on_the_near_atoms": 0.74, "largest_shares": {"N268": 0.34, "O203": 0.22, "O99": 0.09}}, {"eV": 0.21, "spin": "down", "filling": 1.0, "share_on_the_near_atoms": 0.73, "largest_shares": {"N268": 0.38, "O203": 0.16, "O137": 0.1}}, {"eV": 0.78, "spin": "up", "filling": 1.0, "share_on_the_near_atoms": 0.91, "largest_shares": {"N268": 0.59, "O143": 0.13}}, {"eV": 1.18, "spin": "down", "filling": 1.0, "share_on_the_near_atoms": 0.94, "largest_shares": {"N268": 0.64}}, {"eV": 3.69, "spin": "down", "filling": 0.0, "share_on_the_near_atoms": 0.95, "largest_shares": {"N268": 0.63}}], "included_correction_for_periodic_images_eV": 0.0}, {"charge": "−1", "net_spin_moment_mu_B": 0, "atoms": [{"atom": "N268", "bonds_angstrom": {"Hf7": 1.957, "Hf4": 1.971, "Hf2": 2.446}, "bond_angles_degrees": [98.5, 117.2, 134.4], "iao_charge": -0.87}, {"atom": "Hf4", "bonds_angstrom": {"O203": 1.949, "N268": 1.971, "O126": 2.036, "O209": 2.178, "O120": 2.401}, "iao_charge": 1.5, "iao_charge_in_the_clean_stack": 1.6}, {"atom": "O101", "bonds_angstrom": {"Hf14": 2.069, "Hf10": 2.079, "Hf20": 2.089}, "bond_angles_degrees": [109.6, 110.6, 133.1], "iao_charge": -0.77, "iao_charge_in_the_clean_stack": -0.78}, {"atom": "O137", "bonds_angstrom": {"Si180": 1.607, "Hf10": 2.046}, "bond_angles_degrees": [145.4], "iao_charge": -0.88, "iao_charge_in_the_clean_stack": -0.87}], "new_bonds_angstrom": {"Hf2–O230": 2.73, "Hf2–N268": 2.45, "Hf4–N268": 1.97, "Hf7–N268": 1.96}, "broken_bonds_angstrom": {"Hf4–O101": 3.04, "Hf4–O137": 2.93}, "largest_move_of_a_host_atom_angstrom": {"within 5 Å": 0.42, "beyond": 0.2}, "localised_orbitals": [{"eV": 0.37, "spin": "both", "filling": 1.0, "share_on_the_near_atoms": 0.76, "largest_shares": {"N268": 0.42, "Hf4": 0.07}}, {"eV": 1.24, "spin": "both", "filling": 1.0, "share_on_the_near_atoms": 0.87, "largest_shares": {"N268": 0.51, "O143": 0.18}}, {"eV": 1.45, "spin": "both", "filling": 1.0, "share_on_the_near_atoms": 0.94, "largest_shares": {"N268": 0.61}}], "included_correction_for_periodic_images_eV": 0.05, "near_atoms_angstrom": {"N268": [0.37, -0.24, -0.03], "Hf4": [-1.6, -0.09, 0.03], "Hf7": [1.39, 1.17, 0.86], "O203": [-1.99, -0.65, -1.79], "O126": [-1.93, -1.92, 0.87], "O99": [0.45, 0.83, 2.7], "Hf2": [1.96, -2.08, 0.25], "O125": [0.25, 2.83, 0.93], "O119": [2.34, -0.63, 1.75], "O143": [0.51, -2.9, -0.68], "O209": [-2.54, 1.71, -0.74], "O120": [-2.18, 1.52, 1.72], "O258": [2.46, 2.09, -0.72], "O102": [0.71, -2.69, 1.89], "O230": [2.6, -0.9, -2.12], "Hf18": [0.84, -1.08, 3.31], "Hf8": [-0.87, -3.69, 0.49], "O101": [-3.88, -0.54, 2.0], "Si180": [-4.04, 1.32, -1.29], "O137": [-4.42, -0.15, -0.75], "Hf14": [-2.88, -2.17, 2.81], "Hf20": [-3.71, 1.12, 3.26], "Hf10": [-5.37, -1.21, 0.71]}}], "higher_forms_with_the_passivant": {"charge +5": {"HSE06": [{"eV_higher": 0.32, "net_spin_moment_mu_B": 0, "new_bonds_angstrom": {"Hf2–O90": 2.19, "Hf2–O96": 2.12, "Hf4–O99": 2.37, "Hf7–N268": 2.74, "O143–N268": 1.16, "O203–N268": 1.4}, "broken_bonds_angstrom": {"Hf2–O143": 3.27, "Hf5–O239": 2.87, "Hf8–O143": 3.17}}], "r²SCAN": [{"eV_higher": 0.06, "net_spin_moment_mu_B": 0, "new_bonds_angstrom": {"Hf2–O90": 2.18, "Hf2–O96": 2.12, "Hf7–N268": 2.75, "O143–N268": 1.13}, "broken_bonds_angstrom": {"Hf2–O143": 3.22, "Hf8–O143": 3.07}}, {"eV_higher": 0.5, "net_spin_moment_mu_B": 0, "new_bonds_angstrom": {"Hf2–O96": 2.05, "Hf4–O99": 2.22, "Hf7–N268": 2.67, "O143–N268": 1.17, "O203–N268": 1.47}, "broken_bonds_angstrom": {"Hf2–O143": 2.84, "Hf5–O239": 2.87, "Hf8–O143": 3.18}}]}, "charge +4": {"HSE06": [{"eV_higher": 0.15, "net_spin_moment_mu_B": 1, "new_bonds_angstrom": {"Hf2–O96": 2.05, "Hf4–O99": 2.32, "Hf7–N268": 2.51, "O143–N268": 1.14}, "broken_bonds_angstrom": {"Hf8–O143": 3.47}}], "r²SCAN": [{"eV_higher": 0.1, "net_spin_moment_mu_B": 1, "new_bonds_angstrom": {"Hf2–O96": 2.06, "Hf4–O99": 2.29, "Hf7–N268": 2.48, "Hf8–O134": 2.83, "O143–N268": 1.16}, "broken_bonds_angstrom": {"Hf8–O143": 3.46}}, {"eV_higher": 0.8, "net_spin_moment_mu_B": 1, "new_bonds_angstrom": {"Hf2–O96": 2.22, "Hf7–O203": 2.32, "Hf7–N268": 2.23, "O143–N268": 1.31, "Si188–O198": 1.78, "O203–N268": 1.39}, "broken_bonds_angstrom": {"Hf8–O143": 2.99, "Si188–O203": 4.04}}]}, "charge +3": {"r²SCAN": [{"eV_higher": 0.04, "net_spin_moment_mu_B": 2, "new_bonds_angstrom": {"Hf2–O96": 2.18, "Hf2–N268": 2.25, "Hf7–O143": 2.17, "O143–N268": 1.24}, "broken_bonds_angstrom": {"Hf2–O143": 3.11, "Hf8–O143": 3.93}}, {"eV_higher": 0.2, "net_spin_moment_mu_B": 2, "new_bonds_angstrom": {"Hf2–O234": 2.27, "Hf2–N268": 2.43, "Hf4–O143": 2.28, "Hf7–O143": 2.2, "O143–N268": 1.26}, "broken_bonds_angstrom": {"Hf2–O143": 3.56, "Hf3–O234": 3.9, "Hf8–O143": 4.16}}, {"eV_higher": 0.26, "net_spin_moment_mu_B": 2, "new_bonds_angstrom": {"Hf2–O234": 2.24, "Hf3–O216": 2.83, "Hf4–N268": 2.28, "Hf7–O143": 2.28, "Hf7–N268": 2.28, "O143–N268": 1.25}, "broken_bonds_angstrom": {"Hf3–O234": 3.97, "Hf8–O143": 3.79}}, {"eV_higher": 0.57, "net_spin_moment_mu_B": 0, "new_bonds_angstrom": {"Hf2–O96": 2.1, "Hf4–N268": 2.39, "Hf7–N268": 2.27, "O143–N268": 1.23}}, {"eV_higher": 0.72, "net_spin_moment_mu_B": 0, "new_bonds_angstrom": {"Hf2–O230": 2.61, "Hf2–O234": 2.35, "Hf4–N268": 2.3, "Hf7–N268": 2.23, "O143–N268": 1.23}, "broken_bonds_angstrom": {"Hf3–O234": 3.65, "Hf8–O143": 2.85}}]}, "charge +2": {"HSE06": [{"eV_higher": 0.08, "net_spin_moment_mu_B": 1, "new_bonds_angstrom": {"Hf2–O234": 2.33, "Hf4–N268": 2.13, "Hf7–O143": 2.16, "Hf7–N268": 2.07, "O143–N268": 1.33}, "broken_bonds_angstrom": {"Hf3–O234": 3.93, "Hf8–O143": 3.69}}, {"eV_higher": 0.18, "net_spin_moment_mu_B": 1, "new_bonds_angstrom": {"Hf4–N268": 2.35, "Hf7–N268": 2.19, "O143–N268": 1.34}}], "r²SCAN": [{"eV_higher": 0.07, "net_spin_moment_mu_B": 1, "new_bonds_angstrom": {"Hf2–O234": 2.32, "Hf4–N268": 2.12, "Hf7–O143": 2.16, "Hf7–N268": 2.07, "O143–N268": 1.34}, "broken_bonds_angstrom": {"Hf3–O234": 3.94, "Hf8–O143": 3.69}}, {"eV_higher": 0.18, "net_spin_moment_mu_B": 1, "new_bonds_angstrom": {"Hf4–N268": 2.36, "Hf7–N268": 2.19, "O143–N268": 1.35}}, {"eV_higher": 1.04, "net_spin_moment_mu_B": 1, "new_bonds_angstrom": {"Hf4–N268": 2.19, "Hf7–N268": 2.11, "O99–N268": 1.4}}, {"eV_higher": 1.33, "net_spin_moment_mu_B": 1, "new_bonds_angstrom": {"Hf4–N268": 2.25, "Hf7–N268": 2.34, "O203–N268": 1.39}}]}, "charge +1": {"r²SCAN": [{"eV_higher": 0.24, "net_spin_moment_mu_B": 0, "new_bonds_angstrom": {"Hf4–N268": 2.18, "Hf7–N268": 2.11, "O99–N268": 1.52}}, {"eV_higher": 0.44, "net_spin_moment_mu_B": 2, "new_bonds_angstrom": {"Hf4–N268": 2.18, "Hf7–N268": 2.14}}]}, "charge −1": {"r²SCAN": [{"eV_higher": 1.04, "net_spin_moment_mu_B": 0, "new_bonds_angstrom": {"Hf2–N268": 2.23, "Hf4–O134": 2.43, "Hf4–O143": 2.05, "Hf4–N268": 1.95, "Hf7–N268": 1.96}, "broken_bonds_angstrom": {"Hf4–O101": 4.15, "Hf4–O120": 4.13, "Hf4–O137": 3.7, "Hf4–O209": 3.34}}]}}, "charges_tried_and_not_held_with_the_passivant": {"r²SCAN": {"−2": "an electron lay in the stack's own empty states, wholly or in part", "−3": "an electron lay in the stack's own empty states, wholly or in part"}}, "run_times": ["r²SCAN relaxation in our DFT code, 12 runs (266 to 267 atoms): 128 to 1,223 s each on 16 vCPUs (AMD EPYC, Intel Xeon).", "search of the defect's forms with the learned potential PET-MAD, 4 runs (266 to 267 atoms): 208 to 322 s each on 16 vCPUs (AMD EPYC, Intel Xeon).", "r²SCAN single point with a search for lower states in our DFT code, 6 runs (266 to 267 atoms): 174 to 1,209 s each on 32 vCPUs (AMD EPYC, Intel Xeon).", "r²SCAN rough single points on the proposed forms in our DFT code, 4 runs (266 to 267 atoms): 55 to 266 s each on 16 vCPUs (AMD EPYC, AMD EPYC 9755, Intel Xeon).", "relaxations with a learned potential, and not DFT, 21 runs (266 to 267 atoms): 6 to 22 s each on one shared H100.", "HSE06 relaxation in our DFT code, 4 runs (266 to 267 atoms): 409 to 1,098 s each on 32 vCPUs (AMD EPYC, Intel Xeon).", "HSE06 single point with a search for lower states in our DFT code, 6 runs (266 to 267 atoms): 56 to 216 s each on one H200.", "HSE06 relaxation in our DFT code, 4 runs (266 atoms): 20 to 41 s each on one H200.", "r²SCAN relaxation in our DFT code, 46 runs (267 atoms): 15 to 57 s each on one H100.", "r²SCAN single point with a search for lower states in our DFT code, 9 runs (267 atoms): 19 to 37 s each on one H100.", "HSE06 relaxation in our DFT code, 13 runs (267 atoms): 23 to 68 s each on one H100.", "HSE06 single point with a search for lower states in our DFT code, 8 runs (267 atoms): 63 to 172 s each on one H100.", "HISS single point with a search for lower states in our DFT code, 6 runs (266 to 267 atoms): 78 to 279 s each on one H200.", "TASK single point with a search for lower states in our DFT code, 5 runs (266 atoms): 234 to 822 s each on 32 vCPUs (AMD EPYC).", "TASK single point with a search for lower states in our DFT code (267 atoms): 20 s on one H200.", "HISS single point with a search for lower states in our DFT code, 7 runs (267 atoms): 81 to 219 s each on one H100.", "TASK single point with a search for lower states in our DFT code, 7 runs (267 atoms): 19 to 45 s each on one H100."]}